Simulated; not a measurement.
{"film": "amorphous In–Ga–Zn oxide (In:Ga:Zn = 2:1:2)", "defect": "an oxygen vacancy", "method": "Plane-wave PAW DFT in VASP 6.6.1, with the potentials In_d, Ga_d_GW, Zn, O and H, at 450 eV, in a periodic amorphous cell of about 72 metal atoms, made self-consistent at the one k-point (¼, ¼, ¼). Each run begins with a rough one in PBEsol, which in a charged cell gives a BRMIX warning, as it starts from neutral atoms. Every run is a single point at a structure that r²SCAN relaxed in our DFT code, in a cell that a learned potential had quenched. A defect's structure is a minimum from a search about one site. It needn't be the lowest there, nor its charge the stable one. The cell has one defect for about 100 O, and a uniform background cancels any charge. Its O are matched to the perfect film's by the least movement, which also names any vacant site, and a distance from the defect is from the nearest of that site and its H. r²SCAN and LAK are meta-GGAs, and HSE06 is a screened hybrid. A shift is a core electron's binding energy, as XPS sees it, less its element's mean in the perfect cell. An initial-state shift has no hole, and is that of the depth of r²SCAN's 1s level, for the metals too. A shift with the hole comes from the cost in total energy of taking an electron from one atom's O 1s, In 3d, Ga 2p or Zn 2p shell and out of the cell, while the valence electrons relax, without spin, and the atoms and the other core electrons are held. That cost less the 1s level's depth is set against its mean over eight O, or two atoms of that metal, drawn at random from the perfect cell, and the difference is added to the initial-state shift. A defect's cell is aligned with the perfect one on the levels of the half of the atoms that lie furthest from the defect. The atoms described are any hydroxyl's O, the nearest metal to any H on metal and, where electrons are trapped, the nearby metal or pair of metals whose spheres gain most s electrons in r²SCAN. Beside an H, those must also match the metals that hold the electrons in our DFT code. If that leaves no O or no metal, the most changed one is added, which is that within 4 Å whose 1s level the defect moves most, up or down. In, Ga and Zn count as bonded to O within 2.65, 2.35 and 2.5 Å, and to H within 2.45, 2.2 and 2.25, and H to O within 1.3.", "film's_making": "The film is modelled by 7 cubic, periodic and stoichiometric cells of 161 atoms, with no surface and no hydrogen of their own. A learned potential cooled each from a melt, at 10 K/ps from 1,900 to 700 K, at no pressure. 1 more of this film's cells was dropped for beginning to crystallise. r²SCAN relaxed the cells to zero pressure, though a cube keeps a shear stress of about 1 GPa, and aged them: it put a vacancy (neutral, and +2) or a proton at each O, or a hydride beside each metal atom, relaxed, undid that and relaxed again, and kept any form that was over 0.04 eV lower with no O–O or metal–metal bond. A wider search can still find lower ones. A sputtered or ALD film isn't made so, and its structure may differ.", "known_errors": "An initial-state shift can have the wrong sign beside a defect: in our first 450 or so defects, r²SCAN's hole added 0.4 to 1.0 eV at a hydroxyl, and took 0.3 to 1.0 eV from a metal with trapped electrons, 0.2 ± 0.1 from a hydride's metal and 0.1 ± 0.2 from an O beside a vacancy. Beside a charged defect that was alone, with no free carriers, the shifts would be roughly 0.2 eV higher for each positive charge and lower for each negative one, which can be 100% of them, and that isn't added. The few drawn atoms leave the zero of the shifts with a hole unsure by about 0.04 eV, or 8% of a shift of 0.5 eV. In five defects' cells, a cutoff of 600 eV or four k-points moved r²SCAN's shifts by at most 0.01 eV, or 2% of their mean size. Between gases, such shifts were within about 5% of those of PySCF with all electrons, though each metal had only two or three gases. No larger cell was tried, and no second code has repeated a film.", "lab_check": "Against hydroxyls' measured O 1s shifts in eight crystalline hydroxides and oxyhydroxides, r²SCAN's were 14% (0.16 eV) off on average, mostly too small, which passes our bar of 25%. LAK's and HSE06's were 12% off. In amorphous InGaZnO₄, ZnGa₂O₄ and ZnAl₂O₄, seven separations of O 1s from a metal's line, less the same in that metal's own oxide, were 92% (0.23 eV) off in r²SCAN, which misses that bar, though the sources themselves scatter by 0.1 to 0.3 eV. The shifts of metal–metal bonds in GaSe and InSe had the right sign and were 33% too small, but are too few for a test. No shift at a vacancy or a hydride was checked.", "series": "XPS shifts: oxygen vacancies in amorphous In–Ga–Zn oxide (In:Ga:Zn = 2:1:2)", "cell": {"name": "cell 6, site 87", "atoms_with_no_defect": "In28 Ga14 Zn28 O91", "side_Å": 12.82, "film's_density_g/cm³": 6.03}, "charge": "0", "metals_about_the_vacant_site_in_the_perfect_film": "In3Zn", "atoms_within_4_Å_of_the_defect_or_described_below,_by_their_numbers_in_this_cell,_xyz_in_Å": "the vacant site: 0.00 0.00 0.00; In 0: 1.24 0.17 -1.19; Zn 46: -0.26 1.37 1.08; In 12: -2.06 -0.13 -0.53; O 93: -1.83 -1.40 1.08; In 14: 0.08 -2.23 1.37; O 79: 1.96 -1.08 1.53; O 156: -2.14 1.79 0.43; O 128: -1.82 -1.79 -1.81; O 76: -1.07 0.83 2.85; O 141: 0.62 -0.43 -3.23; O 89: 1.12 2.27 -2.16; O 94: -1.97 1.17 -2.41; O 152: 0.77 2.99 1.35; O 88: 3.29 0.99 -0.72; O 137: 2.76 -1.58 -1.57; Zn 55: 3.34 0.30 1.16; Ga 35: -0.70 2.49 -2.81; O 145: -0.31 -3.81 -0.10; Zn 69: -0.57 -3.22 -2.01", "atoms": [{"line": "O 1s of atom 76", "is": "the most changed O within 4 Å", "neighbours_(and_how_many_O_each_metal_has)": "Ga at 1.81 Å (4 O), Zn at 2.01 Å (3 O), In at 2.43 Å (6 O), In at 2.51 Å (6 O)", "from_the_defect_Å": 3.15, "in_the_perfect_film": "Ga at 1.85 Å (5 O), Zn at 1.97 Å (4 O), In at 2.20 Å (6 O), In at 2.58 Å (6 O)", "moved_from_there_Å": 0.48, "initial-state_shift_in_r²SCAN_eV": 0.25, "of_which_the_change_from_the_perfect_film_eV": 0.72, "shift_with_the_hole_eV": {"r²SCAN": 0.18, "LAK": 0.21, "HSE06": 0.17}}, {"line": "In 3d of atom 0", "is": "a metal with a share of the trapped electrons", "neighbours": "O at 2.22, 2.26, 2.32 and 2.35 Å; nearest metal Zn at 2.97 Å", "from_the_defect_Å": 1.72, "in_the_perfect_film": "O at 2.08, 2.15, 2.15, 2.18 and 2.19 Å; nearest metal Zn at 3.05 Å", "moved_from_there_Å": 0.37, "s_electrons_gained_in_r²SCAN": 0.15, "initial-state_shift_in_r²SCAN_eV": 0.59, "of_which_the_change_from_the_perfect_film_eV": 0.36, "shift_with_the_hole_eV": {"r²SCAN": -0.08, "LAK": -0.03, "HSE06": -0.12}}], "other_atoms_within_4_Å": {"columns": "the atom (and its neighbours), its distance from the defect in Å, its initial-state shift in r²SCAN, and the change in that from the perfect film, in eV", "rows": ["Zn 46 (3 O, was 4 O) 1.76 0.97 0.80", "In 12 (5 O, was 6 O) 2.13 0.03 0.34", "O 93 (In3) 2.54 -0.34 0.25", "In 14 (5 O, was 6 O) 2.62 0.32 0.04", "O 79 (In2Zn) 2.71 0.14 0.30", "O 156 (In3Zn) 2.82 0.11 0.46", "O 128 (In2Zn) 3.13 -0.20 0.11", "O 141 (In2GaZn) 3.32 -0.45 -0.09", "O 89 (In3Ga, was In2Ga) 3.33 0.45 0.17", "O 94 (In3Ga) 3.33 0.33 0.19", "O 152 (GaZn2, was InGaZn2) 3.37 0.34 -0.08", "O 88 (In2Zn2) 3.51 0.26 0.02", "O 137 (In3Zn) 3.55 -0.07 -0.16", "Zn 55 (4 O) 3.55 0.38 0.34", "Ga 35 (4 O) 3.81 0.26 0.18", "O 145 (In3Zn) 3.82 0.52 0.09", "Zn 69 (4 O) 3.84 0.10 0.05"]}, "initial-state_shifts_in_r²SCAN_of_the_cell's_90_O": {"mean_change_from_the_perfect_film_of_the_12_within_4_Å_eV": 0.17, "greatest_eV": {"here": 0.86, "at_the_same_sites_in_the_perfect_film": 0.73}, "number_over_+0.8_eV": {"here": 1, "at_the_same_sites_in_the_perfect_film": 0}}, "mean_seconds_for_one_hole_on_16_vCPUs,_with_the_last_two_starting_from_r²SCAN's_orbitals": {"the start in PBEsol": 202, "r²SCAN": 368, "LAK": 482, "HSE06": 2257}, "run_times": ["r²SCAN ground state, with core levels and field gradients, in VASP, 2 runs (160 to 161 atoms): 447 to 481 s each on 16 vCPUs (AMD EPYC, Intel Xeon).", "single points with a core hole in r²SCAN, then LAK, then HSE06, in VASP, 2 runs (160 atoms): 2,598 to 4,021 s each on 16 vCPUs (AMD EPYC, Intel Xeon).", "LAK ground state, with core levels and field gradients, in VASP (160 atoms): 470 s on 16 vCPUs (AMD EPYC).", "HSE06 ground state, with core levels and field gradients, in VASP (160 atoms): 3,742 s on 16 vCPUs (AMD EPYC)."]}